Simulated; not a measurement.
{"formula": "LiMn4O8", "space_group": "P2_12_12_1", "property": "refractive index and optical absorption", "method": {"name": "r²SCAN+U by independent particles, moved to HSE06's gap, without excitons, local fields, phonons or spin–orbit coupling", "program": "dft", "known_error": "We have no test on magnets, and in our tests on 54 other crystals with direct gaps over 1.2 eV, it missed the refractive index measured below the gap by 3% on average."}, "notes": ["In a magnet one shift for all transitions is crude, and those within an ion's own shell, which colour many such crystals, are missing.", "The onsets share the error of HSE06's gap. In our tests on 44 magnetic insulators of 3d metals, HSE06 missed the measured gap, mostly an edge of absorption, by 0.7 eV on average, and was usually too wide.", "Coordinates of k are in the reciprocal axes of the conventional cell.", "The remaining notes are on the crystal's structure and ground state.", "In our tests on oxides, the gap in r²SCAN with a U missed measured ones by 0.5 eV on average, and was about as often too wide as too narrow.", "r²SCAN+U can choose the wrong magnetic order, or give one to a crystal that really has none.", "With a U, an order of the d orbitals can distort a crystal far more than it really does."], "values": {"refractive_index_at_long_wavelengths": 2.33, "electronic_permittivity": 5.41, "refractive_index_at_589_nm": 2.47, "refractive_index_at_589_nm_by_polarisation": {"along a": 2.51, "along b": 2.5, "along c": 2.41}, "birefringence_at_long_wavelengths": 0.09, "birefringence_at_589_nm": 0.098, "abbe_number": null, "onset_of_direct_absorption_at_1_per_μm_eV": 2.64, "onset_above_band_gap_eV": 0.06, "onset_of_direct_absorption_at_10_per_μm_eV": 2.85, "direct_absorption_at_589_nm_per_μm": 0, "efficiency_of_an_ideal_solar_cell_0.5_μm_thick_by_direct_absorption_percent": 9.5}, "structure": {"cell": {"a": 8.079, "b": 8.092, "c": 8.36}, "sites": [["Li", "4a", 0.0052, 0.0047, 0.4991], ["Mn", "4a", 0.1205, 0.8719, 0.8741], ["Mn", "4a", 0.1216, 0.1263, 0.1249], ["Mn", "4a", 0.1251, 0.3825, 0.3658], ["Mn", "4a", 0.127, 0.6243, 0.614], ["O", "4a", 0.1043, 0.8994, 0.1342], ["O", "4a", 0.1051, 0.111, 0.8994], ["O", "4a", 0.1155, 0.616, 0.3865], ["O", "4a", 0.1162, 0.3894, 0.5931], ["O", "4a", 0.1346, 0.631, 0.8466], ["O", "4a", 0.1359, 0.1473, 0.3553], ["O", "4a", 0.1371, 0.3676, 0.1348], ["O", "4a", 0.1456, 0.8572, 0.6197]], "relaxed_in": "r²SCAN+U (U = 1.7 eV on Mn)", "starting_structure": "a measured one from the Crystallography Open Database"}, "ground_state": {"method": "r²SCAN+U", "program": "dft", "energy_above_hull_meV_per_atom": 34, "magnetic_order": "antiferromagnetic"}, "notes_on_the_results": {"notes": ["Every transition is moved up by 1.28 eV, which makes the least direct gap 2.64 eV, as in HSE06. The band gap in HSE06 is 2.58 eV, and without phonons nothing is absorbed between the two.", "The transition across r²SCAN+U's least direct gap, at a point near k = (0.33, 0.25, 0.33), is forbidden or nearly so: its Kane energy 2|p|²/m is under 0.01 eV. The first transition at that point whose mean Kane energy is 1 eV or more lies 2.63 eV higher.", "The polarisations' onsets lie close together: their spread, from where one reaches 1 per μm to where all do, is 0.01 eV.", "Up to 10 eV, the mean ε₂, smoothed by 0.1 eV, has peaks of 1.2 at 2.9 eV and 8.7 at 5.6 eV.", "The mean index rises by 0.1912 from 656 to 486 nm, for an Abbe number of 7.7, which doesn't count, since the crystal absorbs at or near those wavelengths.", "Sunlight (AM1.5G) offers 5.3 mA/cm² above the band gap of 2.58 eV, of which a film 500 nm thick on a mirror, with no reflection at its front, absorbs 4.5 by direct transitions. With only the radiative loss of a perfect absorber with that gap, a film's efficiency would be 9.5%.", "The remaining notes are on the crystal's structure and ground state.", "The crystal's relaxation began in space group P2_13 with 52 atoms in the primitive cell, and didn't keep that symmetry."]}, "run_times": {"this_property": ["HSE06 single point with band energies (52 atoms, 3×3×3 k-mesh, bands at 10 k-points, spin-polarised): 4.2 min on 32 vCPUs (AMD EPYC).", "r²SCAN+U single point with independent-particle optics (52 atoms, 96 k-points, 48-point k-mesh for the optics, 432 bands, k·p interpolation between the k-points, spin-polarised): 6.9 min on 16 vCPUs (AMD EPYC).", "r²SCAN+U single point with independent-particle optics (52 atoms, 96 k-points, 1 k-point for the optics, 143 empty bands, spin-polarised): 8.7 min on 16 vCPUs (AMD EPYC).", "Together these used 6.4 vCPU-hours."]}}